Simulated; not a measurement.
{"material": "amorphous Si₇₅Zr₂₅ oxynitride with 40% N", "nominal_atomic_percent": {"N": 25.0, "O": 37.5, "Si": 28.13, "Zr": 9.38}, "how_its_cells_were_made": "The learned potential PET-MAD-S 1.6 cooled 6 melts of about 96 atoms (starting temperature 4000 to 4300 K) at 88 to 96 K/ps, with its pressure corrected to DFT's, to 45% of their starting temperature, and then to 300 K in a few ps. VASP, in r²SCAN+rVV10 without spin, then relaxed each glass's atoms and volume at 0 K. Springs kept the hot anions from pairing. So fast a quench leaves more disorder than a real glass has, and the composition may really crystallise or unmix.", "cell": "Number 2 of 6. One cell's values scatter about the glass's.", "atoms_in_the_cell": {"N": 24, "O": 36, "Si": 27, "Zr": 9}, "structure": {"method": "A learned potential's quench, last relaxed in r²SCAN+rVV10 by our DFT code.", "cubic_cell_side_angstrom": 10.89, "positions_angstrom": {"N": [[7.8, 9.59, 1.64], [8.86, 9.49, 6.48], [0.39, 7.19, 4.93], [2.6, 3.05, 3.65], [9.35, 3.45, 10.71], [9.67, 1.04, 6.97], [0.31, 9.41, 3.88], [6.49, 5.56, 4.35], [2.31, 7.85, 6.67], [6.62, 1.82, 10.77], [7.69, 10.75, 8.81], [2.18, 9.86, 9.16], [8.87, 7.62, 3.49], [4.5, 1.22, 4.52], [0.28, 3.62, 2.17], [9.3, 7.89, 0.54], [10.82, 1.83, 4.4], [10.31, 4.61, 4.71], [5.25, 10.59, 9.05], [4.41, 6.46, 6.07], [8.9, 1.02, 1.3], [2.36, 0.72, 3.01], [0.5, 10.13, 0.78], [6.93, 1.98, 5.69]], "O": [[4.63, 2.18, 1.86], [5.57, 7.98, 4.08], [2.09, 1.2, 5.71], [0.48, 7.39, 2.12], [8.63, 10.58, 3.98], [3.83, 6.55, 10.81], [6.74, 1.03, 3.01], [1.73, 5.48, 3.57], [9.14, 5.29, 1.86], [4.24, 8.28, 8.69], [4.52, 6.03, 2.41], [7.07, 6.47, 6.84], [5.76, 4.21, 6.68], [1.8, 5.18, 6.18], [4.34, 2.02, 7.0], [0.69, 9.61, 6.4], [2.93, 9.17, 0.9], [5.07, 4.26, 0.41], [8.67, 3.16, 3.74], [7.21, 3.36, 1.61], [3.72, 10.36, 6.86], [5.53, 6.04, 8.91], [7.08, 8.15, 9.08], [0.99, 7.89, 10.37], [10.12, 9.8, 8.9], [2.78, 8.96, 4.4], [10.72, 6.62, 8.29], [2.97, 5.95, 8.41], [6.48, 2.28, 8.3], [6.12, 8.97, 6.9], [8.08, 5.8, 9.26], [0.02, 5.58, 0.1], [6.16, 10.27, 4.91], [6.91, 6.9, 2.01], [2.66, 4.6, 1.28], [9.21, 3.95, 7.44]], "Si": [[2.87, 6.25, 6.79], [6.2, 0.96, 4.53], [8.0, 0.15, 2.46], [1.74, 9.41, 10.72], [1.4, 8.55, 5.31], [4.13, 6.73, 9.24], [4.05, 5.37, 0.99], [8.19, 7.98, 1.86], [5.79, 6.63, 3.19], [3.69, 1.8, 3.11], [6.49, 9.51, 8.41], [1.61, 1.72, 4.21], [9.1, 10.57, 7.82], [3.66, 0.95, 6.02], [6.97, 6.63, 8.49], [10.3, 3.24, 3.61], [3.74, 9.88, 8.57], [5.79, 2.89, 0.94], [5.89, 5.64, 5.96], [1.87, 4.19, 2.62], [10.15, 4.36, 0.99], [0.82, 5.56, 4.92], [5.87, 2.62, 6.86], [10.56, 7.87, 3.53], [6.43, 1.0, 9.29], [8.19, 2.4, 0.6], [10.82, 7.19, 0.58]], "Zr": [[0.73, 8.39, 8.16], [10.24, 10.74, 5.26], [9.76, 4.97, 9.0], [8.43, 5.29, 3.64], [4.38, 8.53, 5.7], [1.85, 9.77, 2.49], [8.99, 2.66, 6.02], [9.46, 10.07, 0.16], [7.61, 8.92, 5.1]]}}, "density": {"method": "The volume that VASP's r²SCAN+rVV10 gave after the learned potential's quench.", "known_error": "It was 4% from the measured density (root mean square) in 45 oxide glasses and dense films.", "g_per_cm3": 3.2}, "thermal_conductivity": {"method": "Calculated by the harmonic theory of Allen and Feldman, in r²SCAN+rVV10 without spin, by our plane-wave PAW DFT code. That relaxed the cell's atoms again at its volume, to 0.003 eV/Å, and found its force constants by perturbation theory, at 500 eV and Γ. They were interpolated to 4×4×4 wavevectors, with the long-ranged forces of the Born charges. A mode's diffusivity sums its couplings to the others by the heat flux, and we gave that sum's delta function a Gaussian's standard deviation of 1.6 meV, which is four spacings of the lower half of the modes. The modes have Bose–Einstein statistics, and the structure is frozen at every temperature. Anharmonicity, the long free paths of sound waves, any electrons' heat and a film's interfaces are left out.", "known_error": "It usually reads low, and it failed its check on films. For about 55 bulk oxide glasses at room temperature, it gave a median 0.8 of the measured value, and 0.65 to 1.1 for eight in ten. About a quarter of those were measured as diffusivities, which we multiplied by our own heat capacities. For 19 oxide and nitride films the median was 0.8 too, but that range was 0.5 to 1.6, and it predicted the changes between one laboratory's films no better than assuming none. In–Zn and In–Ga–Zn oxides read 0.45 to 0.75, and no oxide of Hf or Zr could be checked. Other temperatures are nearly unchecked, and the cold values can be much lower still, as Si₃N₄'s was at 100 K.", "at_300_k_w_per_m_k": 0.806, "along_x_y_and_z_at_300_k_w_per_m_k": [0.798, 0.846, 0.775], "by_temperature_w_per_m_k": {"100 K": 0.367, "150 K": 0.53, "200 K": 0.649, "250 K": 0.738, "300 K": 0.806, "400 K": 0.9, "500 K": 0.957, "600 K": 0.995}}, "dielectric_response": {"method": "Perturbation theory in r²SCAN+rVV10 by our DFT code, on a shifted 2×2×2 mesh, with the ions' part from the harmonic modes at Γ. One soft mode can dominate that part in a cell.", "known_error": "These weren't themselves checked against measurements. In 356 oxide cells both constants were a median 2% above those of a method in VASP, whose static constant erred by about 25% against measured oxides. That one was 1.6 to 1.8 times too high for five of nine films with much La or Zr, and only 0.4 to 0.6 of the four highest measured constants, those of Nb₂O₅, SrTa₂O₆, LaLuO₃ and a bismuth borate.", "electronic_dielectric_constant": 3.4, "static_dielectric_constant": 8.55, "mean_born_charges_e": {"N": -2.35, "O": -1.97, "Si": 3.23, "Zr": 4.47}}, "run_times": ["r²SCAN+rVV10 relaxation, perturbation theory with a field and Allen–Feldman sums in our DFT code (96 atoms): 441 s on 16 vCPUs (AMD EPYC)."]}